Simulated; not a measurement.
{"formula": "SrBi2Ta2O9", "space_group": "Cmc2_1", "property": "dielectric response", "method": {"name": "r²SCAN perturbation theory for the field, and r²SCAN+rVV10 finite displacements for the vibrations, at 0 K", "program": "dft", "known_error": "In our tests of r²SCAN on salts of Pb or Bi, without spin–orbit coupling, the static permittivity was typically 17% from the measured one and up to 68% (12 crystals), and no electronic permittivity under 10 was compared with a measurement."}, "notes": ["r²SCAN can greatly overstate the polar distortion of a salt of Pb or Bi, and the frequencies and the static permittivity may then be well off.", "The indices and the reflectance, at normal incidence, hold well below the gap and above the vibrations, and the polarisability is by Clausius and Mossotti's relation. A single permittivity is a mean over directions, and the single index and the reflectance follow from the mean electronic permittivity. The principal indices are listed lowest first, and the birefringence is their spread.", "Tensors have x along a and y in the plane of a and b, and a Born tensor is that of the atom at its site's listed position, with a row for each direction of the field. An element's sites are numbered in the structure's order.", "The listed frequencies are harmonic, at Γ and transverse, with each degenerate set given once. Stability away from Γ wasn't calculated.", "The static permittivity is for a cell that keeps its shape, so it leaves out any part from a piezoelectric strain.", "The remaining notes are on the crystal's structure and ground state.", "A crystal with this formula and space group has been made, but this one began from another, predicted structure, and needn't have the same arrangement of atoms.", "Without spin–orbit coupling, a wide gap in r²SCAN+rVV10 of an oxide of Bi is typically within about 10% of the measured edge of absorption.", "With spin–orbit coupling a gap in r²SCAN+rVV10 is usually too narrow, so it needn't be nearer the real one than the gap without."], "caution": "Some of these results are doubtful; see the notes after them.", "values": {"static_permittivity": 34.3, "electronic_permittivity": 4.52, "ionic_permittivity": 29.8, "refractive_index": 2.13, "principal_refractive_indices": [2.09, 2.136, 2.154], "birefringence": 0.064, "reflectance_below_the_gap": 0.13, "electronic_polarisability_Å3_per_formula_unit": 29.5, "static_permittivity_tensor": [[21.5, 0, 0], [0, 34.7, 0], [0, 0, 46.8]], "electronic_permittivity_tensor": [[4.64, 0, 0], [0, 4.37, 0], [0, 0, 4.56]], "born_charges_e": [{"site": "Sr", "mean": 2.43, "tensor": [[2.23, 0, 0], [0, 2.55, 0], [0, 0.01, 2.5]]}, {"site": "Bi", "mean": 3.52, "tensor": [[4.56, 0.03, 0.39], [0.32, 2.65, -0.04], [0.37, 0.45, 3.35]]}, {"site": "Ta", "mean": 7.91, "tensor": [[7.59, 0.8, 0.03], [0.01, 8.16, -0.02], [0.01, 0.03, 7.98]]}, {"site": "O1", "mean": -3.0, "tensor": [[-4.91, 0, 0], [0, -2.09, 0.01], [0, 0, -2.0]]}, {"site": "O2", "mean": -3.06, "tensor": [[-1.67, -0.03, -0.03], [-0.02, -3.77, -2.0], [0, -1.98, -3.73]]}, {"site": "O3", "mean": -3.11, "tensor": [[-1.39, -0.01, -0.01], [-0.01, -3.97, -2.3], [0.01, -2.43, -3.96]]}, {"site": "O4", "mean": -2.68, "tensor": [[-6.0, -0.25, -0.41], [-0.65, -1.04, -0.03], [-0.17, 0.06, -0.99]]}, {"site": "O5", "mean": -2.31, "tensor": [[-1.75, 0.45, 0.47], [0.3, -2.27, 0.82], [0.17, 1.52, -2.9]]}], "infrared_active_frequencies_cm-1": [5, 16, 22, 71, 76, 77, 79, 86, 91, 93, 98, 112, 118, 134, 138, 139, 141, 151, 157, 161, 170, 178, 183, 188, 190, 211, 220, 223, 235, 240, 249, 260, 278, 292, 300, 309, 317, 323, 324, 350, 359, 363, 379, 434, 435, 446, 465, 476, 502, 504, 560, 569, 588, 605, 605, 634, 644, 723, 834, 910, 950], "permittivity_that_each_adds": [0.05, 0.03, 0.26, 0.05, 2.96, 1.73, 0.63, 0.94, 0.49, 0.51, 0.17, 0.05, 0.3, 1.73, 1.58, 3.14, 0.43, 0.0, 0.0, 2.49, 1.35, 0.48, 0.22, 0.34, 0.48, 2.27, 1.69, 0.07, 0.01, 0.0, 0.56, 0.03, 0.15, 1.02, 0.17, 0.01, 0.75, 0.0, 0.02, 0.22, 0.04, 0.0, 0.11, 0.0, 0.06, 0.0, 0.0, 0.0, 0.01, 0.39, 0.15, 0.0, 0.5, 0.44, 0.58, 0.0, 0.0, 0.0, 0.14, 0.0, 0.0], "other_optical_frequencies_cm-1": [31, 66, 71, 114, 129, 135, 147, 217, 228, 255, 267, 299, 368, 388, 446, 482, 567, 585, 720, 952], "highest_polar_longitudinal_frequency_cm-1": 950}, "measured": ["Measured: electronic permittivity 5.3.", "Measured on SrBi2Ta2O9 (Cmc21): refractive index 2.25 (film, at 1064 nm).", "Measured: static permittivity 180 (ceramic).", "Measured: static permittivity 180 (Aurivillius, 298 K, approximate value)."], "structure": {"cell": {"a": 30, "b": 5.529, "c": 5.512}, "sites": [["Sr", "4a", 0, 0.2452, 0], ["Bi", "8b", 0.1978, 0.2712, 0.564], ["Ta", "8b", 0.0691, 0.2536, 0.5001], ["O", "4a", 0, 0.2089, 0.5018], ["O", "8b", 0.0556, 0.5009, 0.7503], ["O", "8b", 0.0685, -0.0011, 0.2522], ["O", "8b", 0.131, 0.324, 0.5017], ["O", "8b", 0.2154, 0.39, 0.2151]], "relaxed_in": "r²SCAN+rVV10", "starting_structure": "a calculated one from the Materials Project"}, "ground_state": {"method": "r²SCAN+rVV10", "program": "dft", "energy_above_hull_meV_per_atom": 120, "magnetic_order": "none"}, "notes_on_the_results": {"notes": ["Light that passes straight through the layers has indices of 2.090 and 2.136, which differ by 0.046.", "For a field straight across the layers the static permittivity is 21.5. Of the 29.8 that the ions add to the mean permittivity, 3.14 comes from the vibration at 139 cm⁻¹ (kinetic energy 47% Sr, 29% Ta and 24% O), 2.96 from that at 76 cm⁻¹ (47% O and 42% Bi) and 2.49 from that at 161 cm⁻¹ (84% O and 13% Sr). The lowest vibration that adds 0.1 or more is at 22 cm⁻¹ (52% Bi, 30% Ta and 11% O), and adds 0.26. The polar vibrations' mean frequency, weighted by what each adds and taken over inverse squares, is 111 cm⁻¹. That leaves out those under 22 cm⁻¹, which together add only 0.08.", "The lowest optical vibration's kinetic energy is 52% Bi, 27% Ta and 14% O, and the highest one's 100% O.", "The lowest frequency is too near zero to tell whether the crystal would distort, since for such a vibration a real one under 20 cm⁻¹ can't be told from an imaginary one.", "The remaining notes are on the crystal's structure and ground state.", "The crystal's relaxation moved far from the starting structure.", "The crystal lies 120 meV per atom above another structure of this formula, a measured one (COD 1525918) in space group Cmc2_1 too but with its atoms arranged differently."]}, "run_times": {"this_property": ["r²SCAN+rVV10 finite-difference Γ-point phonons with their ground state (28 atoms, 30 k-points): 6.2 min on 16 vCPUs (AMD EPYC).", "r²SCAN DFPT permittivity and Born charges with their ground state (28 atoms, 30 k-points, further k-points of its own for the field's response): 39 s on 16 vCPUs (AMD EPYC).", "Together these used 1.8 vCPU-hours."]}}